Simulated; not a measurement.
{"material": "amorphous Al₀.₇Be₀.₃O₁.₃₅ on 4H-SiC", "family": "amorphous insulators on GaN and silicon carbide", "design": {"channel": "4H-SiC", "host": "Al", "guest": "Be", "share": 0.3, "nitrogen": 0}, "what": "one periodic stack of amorphous Al₀.₇Be₀.₃O₁.₃₅ and 4H-SiC(0001), with two interfaces", "formula": "Al36Be15C120H24O81Si120", "method": "Quenched from the melt with the learned potential PET-MAD, and partly relaxed in r²SCAN with the channel's inner planes held. The barriers use this stack's line-up, HSE06 edges for the channel, and dielectric-dependent PBE0 edges for the vibrating glass. The channel is two mirrored halves, whose backs are capped with hydrogen and face each other across a gap.", "check_against_measurements": {"summary": "Barriers for holes were compared with 18 photoemission values from three groups, mostly of simple oxides on GaN. A change of insulator within one group's values was 0.63 eV off, against 1.03 eV for predicting no change, but among the metal oxides alone it was hardly better than predicting no change. Barriers for electrons failed the same check (1.6 eV off, no better than no change), and oxynitrides, the interface's own dipole and the other properties are unchecked.", "properties": {"barrier for holes": {"bar": "missed, with an error in a change of 0.63 eV, where 0.5 was allowed and predicting no change gives 1.03", "least_change_taken_as_resolved": "0.65 eV"}}, "failed": {"barrier for electrons": "an error in a change of 1.63 eV, against a bar of 0.50 and 1.60 for predicting no change"}}, "known_limit": "Against 12 measured cases on GaN and SiC, ten of this method's conduction edges were within about 0.8 eV, as often high as low. MgO's was about 3 eV too low, and that of an oxide of Al and Ti 1.5 eV too high. So a change in the barrier for electrons between insulators was no better than predicting none.", "caveats": ["By our own rule, a cell is partly crystallised if its cations' strongest Bragg peak is over half a perfect crystal's. Glassy ones have 0.15 to 0.4 of it, and some lie between.", "The hybrid's gaps of these glasses can miss those of real films by about 2 eV either way. Silica's is 9.9 eV against a measured 8.9 (Afanas'ev and Stesmans, 2000), and MgO's barriers on GaN are 2.3 eV for holes and 0.1 for electrons, against a measured 1.2 and 2.8 (Supardan and colleagues, 2019)."], "against_photoemission": "This very pair wasn't compared. In the check's Al₂O₃ on 4H-SiC, the insulator's conduction edge over the channel's valence edge is 0.82 eV below one group's measured value, and the barrier for holes is 0.71 eV above one group's measured value. This design may miss by another amount.", "quench_ps": 14.1, "partly_crystallised": false, "strongest_bragg_peak_of_the_cations": 0.184, "barriers_ev": {"electrons": 1.28, "holes": 3.052}, "r2scan_gap_at_one_k_point_ev": 2.099, "largest_force_left_ev_angstrom": 0.054, "structure_from_learned_potential": {"lattice_angstrom": [[9.228, 5.328, 0.0], [-9.228, 5.328, 0.0], [0.0, 0.0, 44.301]], "sites_fractional": [["Si", 0.9958, 0.5004, 0.6183], ["Si", 0.1654, 0.841, 0.6186], ["Si", 0.998, 0.0017, 0.619], ["Si", 0.164, 0.3381, 0.6194], ["Si", 0.3352, 0.6695, 0.6191], ["Si", 0.3395, 0.1687, 0.6193], ["Si", 0.4974, 0.5041, 0.6182], ["Si", 0.6695, 0.8355, 0.6175], ["Si", 0.4927, 0.9942, 0.6189], ["Si", 0.6677, 0.3418, 0.6187], ["Si", 0.8328, 0.671, 0.6168], ["Si", 0.8344, 0.1696, 0.6178], ["C", 0.1665, 0.6703, 0.6064], ["C", 0.3329, 0.0019, 0.6036], ["C", 0.1687, 0.1699, 0.6069], ["C", 0.3307, 0.5016, 0.6044], ["C", 0.5013, 0.8338, 0.6044], ["C", 0.4999, 0.3378, 0.6047], ["C", 0.6652, 0.6679, 0.6038], ["C", 0.8335, 0.0029, 0.6039], ["C", 0.6634, 0.1682, 0.6065], ["C", 0.833, 0.5039, 0.6038], ["C", 0.9988, 0.8367, 0.6038], ["C", 0.9991, 0.336, 0.6039], ["Si", 0.1667, 0.6674, 0.5624], ["Si", 0.3333, 0.0004, 0.5615], ["Si", 0.1672, 0.1673, 0.5626], ["Si", 0.3326, 0.5001, 0.5618], ["Si", 0.5001, 0.8332, 0.5616], ["Si", 0.4997, 0.334, 0.5618], ["Si", 0.6663, 0.6667, 0.5613], ["Si", 0.8334, 0.0004, 0.5615], ["Si", 0.6657, 0.1667, 0.5624], ["Si", 0.8331, 0.5004, 0.5613], ["Si", 1.0, 0.8341, 0.5615], ["Si", 0.0001, 0.3339, 0.5615], ["C", 0.1667, 0.5, 0.5477], ["C", 0.3333, 0.8333, 0.5477], ["C", 0.1667, 1.0, 0.5477], ["C", 0.3333, 0.3333, 0.5477], ["C", 0.5, 0.6667, 0.5477], ["C", 0.5, 0.1667, 0.5477], ["C", 0.6667, 0.5, 0.5477], ["C", 0.8333, 0.8333, 0.5477], ["C", 0.6667, 1.0, 0.5477], ["C", 0.8333, 0.3333, 0.5477], ["C", 0.0, 0.6667, 0.5477], ["C", 0.0, 0.1667, 0.5477], ["Si", 0.1667, 0.5, 0.5049], ["Si", 0.3333, 0.8333, 0.5049], ["Si", 0.1667, 1.0, 0.5049], ["Si", 0.3333, 0.3333, 0.5049], ["Si", 0.5, 0.6667, 0.5049], ["Si", 0.5, 0.1667, 0.5049], ["Si", 0.6667, 0.5, 0.5049], ["Si", 0.8333, 0.8333, 0.5049], ["Si", 0.6667, 1.0, 0.5049], ["Si", 0.8333, 0.3333, 0.5049], ["Si", 0.0, 0.6667, 0.5049], ["Si", 0.0, 0.1667, 0.5049], ["C", 0.1667, 0.6667, 0.4907], ["C", 0.3333, 0.0, 0.4907], ["C", 0.1667, 0.1667, 0.4907], ["C", 0.3333, 0.5, 0.4907], ["C", 0.5, 0.8333, 0.4907], ["C", 0.5, 0.3333, 0.4907], ["C", 0.6667, 0.6667, 0.4907], ["C", 0.8333, 0.0, 0.4907], ["C", 0.6667, 0.1667, 0.4907], ["C", 0.8333, 0.5, 0.4907], ["C", 0.0, 0.8333, 0.4907], ["C", 0.0, 0.3333, 0.4907], ["Si", 0.1667, 0.6667, 0.4481], ["Si", 0.3333, 0.0, 0.4481], ["Si", 0.1667, 0.1667, 0.4481], ["Si", 0.3333, 0.5, 0.4481], ["Si", 0.5, 0.8333, 0.4481], ["Si", 0.5, 0.3333, 0.4481], ["Si", 0.6667, 0.6667, 0.4481], ["Si", 0.8333, 0.0, 0.4481], ["Si", 0.6667, 0.1667, 0.4481], ["Si", 0.8333, 0.5, 0.4481], ["Si", 0.0, 0.8333, 0.4481], ["Si", 0.0, 0.3333, 0.4481], ["C", 1.0, 0.5, 0.434], ["C", 0.1667, 0.8333, 0.434], ["C", 0.0, 0.0, 0.434], ["C", 0.1667, 0.3333, 0.434], ["C", 0.3333, 0.6667, 0.434], ["C", 0.3333, 0.1667, 0.434], ["C", 0.5, 0.5, 0.434], ["C", 0.6667, 0.8333, 0.434], ["C", 0.5, 1.0, 0.434], ["C", 0.6667, 0.3333, 0.434], ["C", 0.8333, 0.6667, 0.434], ["C", 0.8333, 0.1667, 0.434], ["Si", 1.0, 0.5, 0.3912], ["Si", 0.1667, 0.8333, 0.3912], ["Si", 0.0, 0.0, 0.3912], ["Si", 0.1667, 0.3333, 0.3912], ["Si", 0.3333, 0.6667, 0.3912], ["Si", 0.3333, 0.1667, 0.3912], ["Si", 0.5, 0.5, 0.3912], ["Si", 0.6667, 0.8333, 0.3912], ["Si", 0.5, 1.0, 0.3912], ["Si", 0.6667, 0.3333, 0.3912], ["Si", 0.8333, 0.6667, 0.3912], ["Si", 0.8333, 0.1667, 0.3912], ["C", 0.1667, 0.6667, 0.377], ["C", 0.3333, 0.0, 0.377], ["C", 0.1667, 0.1667, 0.377], ["C", 0.3333, 0.5, 0.377], ["C", 0.5, 0.8333, 0.377], ["C", 0.5, 0.3333, 0.377], ["C", 0.6667, 0.6667, 0.377], ["C", 0.8333, 0.0, 0.377], ["C", 0.6667, 0.1667, 0.377], ["C", 0.8333, 0.5, 0.377], ["C", 0.0, 0.8333, 0.377], ["C", 0.0, 0.3333, 0.377], ["H", 0.1667, 0.6667, 0.3529], ["H", 0.3333, 0.0, 0.3529], ["H", 0.1667, 0.1667, 0.3529], ["H", 0.3333, 0.5, 0.3529], ["H", 0.5, 0.8333, 0.3529], ["H", 0.5, 0.3333, 0.3529], ["H", 0.6667, 0.6667, 0.3529], ["H", 0.8333, 0.0, 0.3529], ["H", 0.6667, 0.1667, 0.3529], ["H", 0.8333, 0.5, 0.3529], ["H", 0.0, 0.8333, 0.3529], ["H", 0.0, 0.3333, 0.3529], ["Si", 0.9984, 0.5018, 0.9999], ["Si", 0.173, 0.8405, 0.9986], ["Si", 0.0004, 0.0031, 0.9991], ["Si", 0.1699, 0.3354, 0.9993], ["Si", 0.3304, 0.6686, 0.0008], ["Si", 0.3321, 0.1669, 0.9987], ["Si", 0.5023, 0.5014, 0.9991], ["Si", 0.6679, 0.834, 0.9995], ["Si", 0.5016, 0.0026, 0.0004], ["Si", 0.6717, 0.3304, 0.9998], ["Si", 0.8331, 0.6659, 0.9992], ["Si", 0.8321, 0.1645, 0.9996], ["C", 0.1647, 0.6695, 0.014], ["C", 0.336, 0.0032, 0.0144], ["C", 0.1669, 0.1683, 0.014], ["C", 0.3362, 0.5027, 0.0134], ["C", 0.4999, 0.8341, 0.0137], ["C", 0.5022, 0.3338, 0.0122], ["C", 0.6669, 0.6666, 0.0137], ["C", 0.8342, 0.9996, 0.014], ["C", 0.6671, 0.1651, 0.0151], ["C", 0.8329, 0.5, 0.0142], ["C", 0.0021, 0.8351, 0.0122], ["C", 0.0013, 0.3345, 0.013], ["Si", 0.166, 0.6675, 0.0568], ["Si", 0.3337, 0.0007, 0.0567], ["Si", 0.1664, 0.1668, 0.0565], ["Si", 0.3341, 0.5004, 0.0566], ["Si", 0.5001, 0.8336, 0.0567], ["Si", 0.5003, 0.3333, 0.0561], ["Si", 0.6665, 0.6664, 0.0566], ["Si", 0.8337, 0.0, 0.0566], ["Si", 0.6665, 0.1662, 0.0571], ["Si", 0.8332, 0.4999, 0.0568], ["Si", 0.0007, 0.8337, 0.056], ["Si", 0.0002, 0.3333, 0.0563], ["C", 0.1667, 0.5, 0.0709], ["C", 0.3333, 0.8333, 0.0709], ["C", 0.1667, 1.0, 0.0709], ["C", 0.3333, 0.3333, 0.0709], ["C", 0.5, 0.6667, 0.0709], ["C", 0.5, 0.1667, 0.0709], ["C", 0.6667, 0.5, 0.0709], ["C", 0.8333, 0.8333, 0.0709], ["C", 0.6667, 1.0, 0.0709], ["C", 0.8333, 0.3333, 0.0709], ["C", 0.0, 0.6667, 0.0709], ["C", 0.0, 0.1667, 0.0709], ["Si", 0.1667, 0.5, 0.1137], ["Si", 0.3333, 0.8333, 0.1137], ["Si", 0.1667, 1.0, 0.1137], ["Si", 0.3333, 0.3333, 0.1137], ["Si", 0.5, 0.6667, 0.1137], ["Si", 0.5, 0.1667, 0.1137], ["Si", 0.6667, 0.5, 0.1137], ["Si", 0.8333, 0.8333, 0.1137], ["Si", 0.6667, 1.0, 0.1137], ["Si", 0.8333, 0.3333, 0.1137], ["Si", 0.0, 0.6667, 0.1137], ["Si", 0.0, 0.1667, 0.1137], ["C", 0.1667, 0.6667, 0.1279], ["C", 0.3333, 0.0, 0.1279], ["C", 0.1667, 0.1667, 0.1279], ["C", 0.3333, 0.5, 0.1279], ["C", 0.5, 0.8333, 0.1279], ["C", 0.5, 0.3333, 0.1279], ["C", 0.6667, 0.6667, 0.1279], ["C", 0.8333, 0.0, 0.1279], ["C", 0.6667, 0.1667, 0.1279], ["C", 0.8333, 0.5, 0.1279], ["C", 0.0, 0.8333, 0.1279], ["C", 0.0, 0.3333, 0.1279], ["Si", 0.1667, 0.6667, 0.1705], ["Si", 0.3333, 0.0, 0.1705], ["Si", 0.1667, 0.1667, 0.1705], ["Si", 0.3333, 0.5, 0.1705], ["Si", 0.5, 0.8333, 0.1705], ["Si", 0.5, 0.3333, 0.1705], ["Si", 0.6667, 0.6667, 0.1705], ["Si", 0.8333, 0.0, 0.1705], ["Si", 0.6667, 0.1667, 0.1705], ["Si", 0.8333, 0.5, 0.1705], ["Si", 0.0, 0.8333, 0.1705], ["Si", 0.0, 0.3333, 0.1705], ["C", 1.0, 0.5, 0.1846], ["C", 0.1667, 0.8333, 0.1846], ["C", 0.0, 0.0, 0.1846], ["C", 0.1667, 0.3333, 0.1846], ["C", 0.3333, 0.6667, 0.1846], ["C", 0.3333, 0.1667, 0.1846], ["C", 0.5, 0.5, 0.1846], ["C", 0.6667, 0.8333, 0.1846], ["C", 0.5, 1.0, 0.1846], ["C", 0.6667, 0.3333, 0.1846], ["C", 0.8333, 0.6667, 0.1846], ["C", 0.8333, 0.1667, 0.1846], ["Si", 1.0, 0.5, 0.2273], ["Si", 0.1667, 0.8333, 0.2273], ["Si", 0.0, 0.0, 0.2273], ["Si", 0.1667, 0.3333, 0.2273], ["Si", 0.3333, 0.6667, 0.2273], ["Si", 0.3333, 0.1667, 0.2273], ["Si", 0.5, 0.5, 0.2273], ["Si", 0.6667, 0.8333, 0.2273], ["Si", 0.5, 1.0, 0.2273], ["Si", 0.6667, 0.3333, 0.2273], ["Si", 0.8333, 0.6667, 0.2273], ["Si", 0.8333, 0.1667, 0.2273], ["C", 0.1667, 0.6667, 0.2416], ["C", 0.3333, 0.0, 0.2416], ["C", 0.1667, 0.1667, 0.2416], ["C", 0.3333, 0.5, 0.2416], ["C", 0.5, 0.8333, 0.2416], ["C", 0.5, 0.3333, 0.2416], ["C", 0.6667, 0.6667, 0.2416], ["C", 0.8333, 0.0, 0.2416], ["C", 0.6667, 0.1667, 0.2416], ["C", 0.8333, 0.5, 0.2416], ["C", 0.0, 0.8333, 0.2416], ["C", 0.0, 0.3333, 0.2416], ["H", 0.1667, 0.6667, 0.2657], ["H", 0.3333, 0.0, 0.2657], ["H", 0.1667, 0.1667, 0.2657], ["H", 0.3333, 0.5, 0.2657], ["H", 0.5, 0.8333, 0.2657], ["H", 0.5, 0.3333, 0.2657], ["H", 0.6667, 0.6667, 0.2657], ["H", 0.8333, 0.0, 0.2657], ["H", 0.6667, 0.1667, 0.2657], ["H", 0.8333, 0.5, 0.2657], ["H", 0.0, 0.8333, 0.2657], ["H", 0.0, 0.3333, 0.2657], ["O", 0.5215, 0.1522, 0.6979], ["O", 0.5086, 0.7063, 0.8672], ["O", 0.225, 0.6687, 0.8007], ["O", 0.3098, 0.6756, 0.9639], ["Al", 0.6765, 0.5737, 0.938], ["O", 0.8656, 0.8917, 0.7029], ["O", 0.1404, 0.0273, 0.9146], ["O", 0.7945, 0.0135, 0.7586], ["O", 0.0369, 0.2913, 0.7567], ["O", 0.0159, 0.794, 0.7954], ["O", 0.7078, 0.4543, 0.9147], ["Be", 0.173, 0.0094, 0.7361], ["Al", 0.0791, 0.3754, 0.8868], ["O", 0.4892, 0.8365, 0.9157], ["Al", 0.6487, 0.6667, 0.6781], ["O", 0.648, 0.9849, 0.6964], ["Al", 0.9932, 0.0636, 0.925], ["Be", 0.5261, 0.2508, 0.6726], ["O", 0.0539, 0.5786, 0.7501], ["Al", 0.3339, 0.4089, 0.9367], ["O", 0.2745, 0.3295, 0.7668], ["Al", 0.4526, 0.3741, 0.7729], ["Be", 0.8981, 0.4761, 0.7365], ["O", 0.1004, 0.2345, 0.9052], ["Al", 0.1468, 0.5587, 0.9364], ["O", 0.7786, 0.4864, 0.7554], ["O", 0.6004, 0.5135, 0.8632], ["O", 0.0518, 0.0249, 0.7544], ["O", 0.7155, 0.2027, 0.9155], ["O", 0.7271, 0.1499, 0.8095], ["O", 0.7357, 0.2137, 0.7477], ["O", 0.4935, 0.5209, 0.6556], ["O", 0.3418, 0.8026, 0.8561], ["O", 0.1971, 0.0981, 0.8032], ["O", 0.011, 0.0084, 0.9618], ["O", 0.8124, 0.9975, 0.9092], ["O", 0.4719, 0.3701, 0.8126], ["Al", 0.3561, 0.8424, 0.9418], ["Al", 0.3566, 0.1917, 0.8307], ["Be", 0.4553, 0.5804, 0.7303], ["O", 0.1837, 0.5258, 0.8627], ["Al", 0.4773, 0.8293, 0.6844], ["O", 0.6813, 0.8331, 0.6551], ["O", 0.6287, 0.0309, 0.8609], ["Al", 0.3442, 0.6858, 0.8905], ["O", 0.2211, 0.1913, 0.8542], ["O", 0.6518, 0.6837, 0.9116], ["O", 0.4856, 0.9415, 0.7661], ["O", 0.1608, 0.3634, 0.6566], ["Al", 0.9832, 0.3527, 0.6819], ["Be", 0.6677, 0.146, 0.95], ["O", 0.1886, 0.3507, 0.9626], ["O", 0.0181, 0.6681, 0.8451], ["O", 0.5501, 0.8345, 0.807], ["O", 0.8111, 0.1529, 0.9634], ["Be", 0.1869, 0.0124, 0.9481], ["Al", 0.019, 0.8688, 0.6818], ["Al", 0.1079, 0.187, 0.78], ["Al", 0.182, 0.6621, 0.8409], ["Al", 0.6605, 0.0026, 0.784], ["Al", 0.3309, 0.9897, 0.6818], ["Al", 0.317, 0.5053, 0.6781], ["O", 0.2232, 0.7224, 0.9144], ["O", 0.4567, 0.9562, 0.655], ["O", 0.2031, 0.8706, 0.9612], ["Al", 0.5991, 0.1658, 0.8408], ["O", 0.3749, 0.1654, 0.6558], ["O", 0.5066, 0.0054, 0.9622], ["O", 0.8538, 0.1731, 0.6547], ["O", 0.9637, 0.4408, 0.8087], ["O", 0.0111, 0.174, 0.8133], ["Al", 0.8254, 0.3872, 0.9319], ["O", 0.5466, 0.5298, 0.7511], ["O", 0.9925, 0.4345, 0.9122], ["O", 0.3313, 0.4314, 0.7122], ["O", 0.4744, 0.2056, 0.8639], ["O", 0.1637, 0.8711, 0.6549], ["Al", 0.8678, 0.9126, 0.7427], ["Al", 0.2337, 0.185, 0.8927], ["Al", 0.8242, 0.0151, 0.6806], ["O", 0.7019, 0.5639, 0.7014], ["O", 0.8281, 0.6743, 0.6544], ["O", 0.1824, 0.994, 0.7027], ["Al", 0.3929, 0.7518, 0.7806], ["O", 0.9941, 0.5062, 0.9625], ["Be", 0.5931, 0.6373, 0.879], ["O", 0.8454, 0.3941, 0.7041], ["O", 0.4464, 0.0941, 0.8142], ["O", 0.3129, 0.156, 0.9623], ["O", 0.9813, 0.9906, 0.6559], ["Al", 0.9097, 0.2554, 0.8237], ["O", 0.737, 0.3456, 0.8501], ["O", 0.6693, 0.3643, 0.656], ["O", 0.3479, 0.6162, 0.7524], ["O", 0.3177, 0.8235, 0.7025], ["O", 0.6895, 0.3122, 0.9632], ["O", 0.2793, 0.5164, 0.9148], ["Be", 0.6966, 0.5789, 0.7364], ["Be", 0.8811, 0.1863, 0.744], ["Al", 0.6897, 0.1621, 0.7087], ["O", 0.5176, 0.6908, 0.701], ["Al", 0.2103, 0.424, 0.741], ["O", 0.0001, 0.691, 0.6983], ["Al", 0.565, 0.3635, 0.8871], ["O", 0.8193, 0.6517, 0.9626], ["O", 0.8973, 0.1844, 0.7068], ["Al", 0.421, 0.0627, 0.7748], ["Be", 0.6066, 0.4855, 0.8296], ["O", 0.8028, 0.7348, 0.7533], ["O", 0.6689, 0.8285, 0.9633], ["Be", 0.08, 0.5563, 0.7847], ["O", 0.9206, 0.2449, 0.8643], ["Al", 0.8346, 0.5326, 0.6803], ["Al", 0.5201, 0.8509, 0.8467], ["Be", 0.6758, 0.3138, 0.7578], ["Al", 0.7715, 0.1213, 0.8884], ["O", 0.2475, 0.9671, 0.7601], ["Al", 0.1464, 0.6687, 0.7133], ["O", 0.7605, 0.5631, 0.8135], ["O", 0.3507, 0.6685, 0.6564], ["Be", 0.0772, 0.0818, 0.8342], ["O", 0.9905, 0.9258, 0.8442], ["O", 0.5119, 0.2473, 0.7619], ["O", 0.1437, 0.5005, 0.7026], ["O", 0.398, 0.3319, 0.9078], ["Al", 0.8536, 0.6549, 0.7808], ["O", 0.9676, 0.4818, 0.655], ["Al", 0.6516, 0.842, 0.9253], ["Be", 0.0037, 0.8053, 0.8325], ["Al", 0.8674, 0.5023, 0.8337], ["Be", 0.129, 0.951, 0.7843], ["O", 0.5028, 0.498, 0.9599]]}, "structure_after_r2scan": {"lattice_angstrom": [[9.228, 5.328, 0.0], [-9.228, 5.328, 0.0], [0.0, 0.0, 44.301]], "sites_fractional": [["Si", 0.9961, 0.4986, 0.6184], ["Si", 0.1658, 0.8388, 0.6185], ["Si", 0.9986, 0.0004, 0.6193], ["Si", 0.1643, 0.3364, 0.6193], ["Si", 0.336, 0.668, 0.6194], ["Si", 0.3398, 0.1666, 0.6196], ["Si", 0.4979, 0.5021, 0.6185], ["Si", 0.6696, 0.8337, 0.6179], ["Si", 0.4932, 0.9925, 0.6191], ["Si", 0.6679, 0.3396, 0.6188], ["Si", 0.8336, 0.6695, 0.6171], ["Si", 0.835, 0.1682, 0.618], ["C", 0.167, 0.6685, 0.6065], ["C", 0.3334, 0.0002, 0.6037], ["C", 0.1692, 0.1685, 0.607], ["C", 0.3314, 0.5002, 0.6045], ["C", 0.5018, 0.8325, 0.6045], ["C", 0.5001, 0.3361, 0.6048], ["C", 0.6658, 0.6664, 0.604], ["C", 0.8337, 0.0014, 0.6041], ["C", 0.6639, 0.1666, 0.6066], ["C", 0.8333, 0.5025, 0.6038], ["C", 0.9993, 0.8354, 0.6039], ["C", 0.9994, 0.3346, 0.6038], ["Si", 0.1669, 0.667, 0.5625], ["Si", 0.3333, 0.0001, 0.5616], ["Si", 0.1674, 0.167, 0.5627], ["Si", 0.3328, 0.4999, 0.5619], ["Si", 0.5003, 0.833, 0.5618], ["Si", 0.4998, 0.3337, 0.562], ["Si", 0.6662, 0.6664, 0.5615], ["Si", 0.8334, 0.0, 0.5617], ["Si", 0.6657, 0.1664, 0.5625], ["Si", 0.8331, 0.5003, 0.5615], ["Si", 0.9999, 0.8338, 0.5616], ["Si", 0.0001, 0.3336, 0.5616], ["C", 0.1667, 0.5, 0.5477], ["C", 0.3333, 0.8333, 0.5477], ["C", 0.1667, 1.0, 0.5477], ["C", 0.3333, 0.3333, 0.5477], ["C", 0.5, 0.6667, 0.5477], ["C", 0.5, 0.1667, 0.5477], ["C", 0.6667, 0.5, 0.5477], ["C", 0.8333, 0.8333, 0.5477], ["C", 0.6667, 1.0, 0.5477], ["C", 0.8333, 0.3333, 0.5477], ["C", 0.0, 0.6667, 0.5477], ["C", 0.0, 0.1667, 0.5477], ["Si", 0.1667, 0.5, 0.5049], ["Si", 0.3333, 0.8333, 0.5049], ["Si", 0.1667, 1.0, 0.5049], ["Si", 0.3333, 0.3333, 0.5049], ["Si", 0.5, 0.6667, 0.5049], ["Si", 0.5, 0.1667, 0.5049], ["Si", 0.6667, 0.5, 0.5049], ["Si", 0.8333, 0.8333, 0.5049], ["Si", 0.6667, 1.0, 0.5049], ["Si", 0.8333, 0.3333, 0.5049], ["Si", 0.0, 0.6667, 0.5049], ["Si", 0.0, 0.1667, 0.5049], ["C", 0.1667, 0.6667, 0.4907], ["C", 0.3333, 0.0, 0.4907], ["C", 0.1667, 0.1667, 0.4907], ["C", 0.3333, 0.5, 0.4907], ["C", 0.5, 0.8333, 0.4907], ["C", 0.5, 0.3333, 0.4907], ["C", 0.6667, 0.6667, 0.4907], ["C", 0.8333, 0.0, 0.4907], ["C", 0.6667, 0.1667, 0.4907], ["C", 0.8333, 0.5, 0.4907], ["C", 0.0, 0.8333, 0.4907], ["C", 0.0, 0.3333, 0.4907], ["Si", 0.1667, 0.6667, 0.4481], ["Si", 0.3333, 0.0, 0.4481], ["Si", 0.1667, 0.1667, 0.4481], ["Si", 0.3333, 0.5, 0.4481], ["Si", 0.5, 0.8333, 0.4481], ["Si", 0.5, 0.3333, 0.4481], ["Si", 0.6667, 0.6667, 0.4481], ["Si", 0.8333, 0.0, 0.4481], ["Si", 0.6667, 0.1667, 0.4481], ["Si", 0.8333, 0.5, 0.4481], ["Si", 0.0, 0.8333, 0.4481], ["Si", 0.0, 0.3333, 0.4481], ["C", 1.0, 0.5, 0.434], ["C", 0.1667, 0.8333, 0.434], ["C", 0.0, 0.0, 0.434], ["C", 0.1667, 0.3333, 0.434], ["C", 0.3333, 0.6667, 0.434], ["C", 0.3333, 0.1667, 0.434], ["C", 0.5, 0.5, 0.434], ["C", 0.6667, 0.8333, 0.434], ["C", 0.5, 1.0, 0.434], ["C", 0.6667, 0.3333, 0.434], ["C", 0.8333, 0.6667, 0.434], ["C", 0.8333, 0.1667, 0.434], ["Si", 1.0, 0.5, 0.3912], ["Si", 0.1667, 0.8333, 0.3912], ["Si", 0.0, 0.0, 0.3912], ["Si", 0.1667, 0.3333, 0.3912], ["Si", 0.3333, 0.6667, 0.3912], ["Si", 0.3333, 0.1667, 0.3912], ["Si", 0.5, 0.5, 0.3912], ["Si", 0.6667, 0.8333, 0.3912], ["Si", 0.5, 1.0, 0.3912], ["Si", 0.6667, 0.3333, 0.3912], ["Si", 0.8333, 0.6667, 0.3912], ["Si", 0.8333, 0.1667, 0.3912], ["C", 0.1667, 0.6667, 0.377], ["C", 0.3333, 0.0, 0.377], ["C", 0.1667, 0.1667, 0.377], ["C", 0.3333, 0.5, 0.377], ["C", 0.5, 0.8333, 0.377], ["C", 0.5, 0.3333, 0.377], ["C", 0.6667, 0.6667, 0.377], ["C", 0.8333, 0.0, 0.377], ["C", 0.6667, 0.1667, 0.377], ["C", 0.8333, 0.5, 0.377], ["C", 0.0, 0.8333, 0.377], ["C", 0.0, 0.3333, 0.377], ["H", 0.1667, 0.6667, 0.3529], ["H", 0.3333, 0.0, 0.3529], ["H", 0.1667, 0.1667, 0.3529], ["H", 0.3333, 0.5, 0.3529], ["H", 0.5, 0.8333, 0.3529], ["H", 0.5, 0.3333, 0.3529], ["H", 0.6667, 0.6667, 0.3529], ["H", 0.8333, 0.0, 0.3529], ["H", 0.6667, 0.1667, 0.3529], ["H", 0.8333, 0.5, 0.3529], ["H", 0.0, 0.8333, 0.3529], ["H", 0.0, 0.3333, 0.3529], ["Si", 0.9981, 0.4996, 0.0002], ["Si", 0.1716, 0.8378, 0.9991], ["Si", 0.9987, 0.0007, 0.9995], ["Si", 0.1688, 0.3333, 0.9996], ["Si", 0.3299, 0.6663, 0.0012], ["Si", 0.3306, 0.1641, 0.9991], ["Si", 0.5014, 0.4991, 0.9995], ["Si", 0.6666, 0.8315, 0.9998], ["Si", 0.5003, 0.9999, 0.0007], ["Si", 0.671, 0.3281, 1.0], ["Si", 0.8317, 0.6633, 0.9995], ["Si", 0.831, 0.1621, 0.9999], ["C", 0.1642, 0.6674, 0.0143], ["C", 0.335, 0.001, 0.0146], ["C", 0.1659, 0.1664, 0.0142], ["C", 0.3355, 0.5009, 0.0137], ["C", 0.4992, 0.8321, 0.0139], ["C", 0.5015, 0.3317, 0.0123], ["C", 0.6661, 0.6647, 0.014], ["C", 0.8329, 0.9975, 0.0142], ["C", 0.666, 0.1631, 0.0153], ["C", 0.8325, 0.4981, 0.0143], ["C", 0.0007, 0.8328, 0.0124], ["C", 0.0003, 0.3323, 0.0132], ["Si", 0.1658, 0.6671, 0.0568], ["Si", 0.3336, 0.0003, 0.0568], ["Si", 0.1662, 0.1665, 0.0566], ["Si", 0.3341, 0.5002, 0.0566], ["Si", 0.5, 0.8333, 0.0567], ["Si", 0.5003, 0.3329, 0.0561], ["Si", 0.6663, 0.666, 0.0566], ["Si", 0.8334, 0.9996, 0.0566], ["Si", 0.6662, 0.1658, 0.0572], ["Si", 0.8331, 0.4995, 0.0567], ["Si", 0.0003, 0.8331, 0.056], ["Si", 0.9999, 0.3327, 0.0563], ["C", 0.1667, 0.5, 0.0709], ["C", 0.3333, 0.8333, 0.0709], ["C", 0.1667, 1.0, 0.0709], ["C", 0.3333, 0.3333, 0.0709], ["C", 0.5, 0.6667, 0.0709], ["C", 0.5, 0.1667, 0.0709], ["C", 0.6667, 0.5, 0.0709], ["C", 0.8333, 0.8333, 0.0709], ["C", 0.6667, 1.0, 0.0709], ["C", 0.8333, 0.3333, 0.0709], ["C", 0.0, 0.6667, 0.0709], ["C", 0.0, 0.1667, 0.0709], ["Si", 0.1667, 0.5, 0.1137], ["Si", 0.3333, 0.8333, 0.1137], ["Si", 0.1667, 1.0, 0.1137], ["Si", 0.3333, 0.3333, 0.1137], ["Si", 0.5, 0.6667, 0.1137], ["Si", 0.5, 0.1667, 0.1137], ["Si", 0.6667, 0.5, 0.1137], ["Si", 0.8333, 0.8333, 0.1137], ["Si", 0.6667, 1.0, 0.1137], ["Si", 0.8333, 0.3333, 0.1137], ["Si", 0.0, 0.6667, 0.1137], ["Si", 0.0, 0.1667, 0.1137], ["C", 0.1667, 0.6667, 0.1279], ["C", 0.3333, 0.0, 0.1279], ["C", 0.1667, 0.1667, 0.1279], ["C", 0.3333, 0.5, 0.1279], ["C", 0.5, 0.8333, 0.1279], ["C", 0.5, 0.3333, 0.1279], ["C", 0.6667, 0.6667, 0.1279], ["C", 0.8333, 0.0, 0.1279], ["C", 0.6667, 0.1667, 0.1279], ["C", 0.8333, 0.5, 0.1279], ["C", 0.0, 0.8333, 0.1279], ["C", 0.0, 0.3333, 0.1279], ["Si", 0.1667, 0.6667, 0.1705], ["Si", 0.3333, 0.0, 0.1705], ["Si", 0.1667, 0.1667, 0.1705], ["Si", 0.3333, 0.5, 0.1705], ["Si", 0.5, 0.8333, 0.1705], ["Si", 0.5, 0.3333, 0.1705], ["Si", 0.6667, 0.6667, 0.1705], ["Si", 0.8333, 0.0, 0.1705], ["Si", 0.6667, 0.1667, 0.1705], ["Si", 0.8333, 0.5, 0.1705], ["Si", 0.0, 0.8333, 0.1705], ["Si", 0.0, 0.3333, 0.1705], ["C", 1.0, 0.5, 0.1846], ["C", 0.1667, 0.8333, 0.1846], ["C", 0.0, 0.0, 0.1846], ["C", 0.1667, 0.3333, 0.1846], ["C", 0.3333, 0.6667, 0.1846], ["C", 0.3333, 0.1667, 0.1846], ["C", 0.5, 0.5, 0.1846], ["C", 0.6667, 0.8333, 0.1846], ["C", 0.5, 1.0, 0.1846], ["C", 0.6667, 0.3333, 0.1846], ["C", 0.8333, 0.6667, 0.1846], ["C", 0.8333, 0.1667, 0.1846], ["Si", 1.0, 0.5, 0.2273], ["Si", 0.1667, 0.8333, 0.2273], ["Si", 0.0, 0.0, 0.2273], ["Si", 0.1667, 0.3333, 0.2273], ["Si", 0.3333, 0.6667, 0.2273], ["Si", 0.3333, 0.1667, 0.2273], ["Si", 0.5, 0.5, 0.2273], ["Si", 0.6667, 0.8333, 0.2273], ["Si", 0.5, 1.0, 0.2273], ["Si", 0.6667, 0.3333, 0.2273], ["Si", 0.8333, 0.6667, 0.2273], ["Si", 0.8333, 0.1667, 0.2273], ["C", 0.1667, 0.6667, 0.2416], ["C", 0.3333, 0.0, 0.2416], ["C", 0.1667, 0.1667, 0.2416], ["C", 0.3333, 0.5, 0.2416], ["C", 0.5, 0.8333, 0.2416], ["C", 0.5, 0.3333, 0.2416], ["C", 0.6667, 0.6667, 0.2416], ["C", 0.8333, 0.0, 0.2416], ["C", 0.6667, 0.1667, 0.2416], ["C", 0.8333, 0.5, 0.2416], ["C", 0.0, 0.8333, 0.2416], ["C", 0.0, 0.3333, 0.2416], ["H", 0.1667, 0.6667, 0.2657], ["H", 0.3333, 0.0, 0.2657], ["H", 0.1667, 0.1667, 0.2657], ["H", 0.3333, 0.5, 0.2657], ["H", 0.5, 0.8333, 0.2657], ["H", 0.5, 0.3333, 0.2657], ["H", 0.6667, 0.6667, 0.2657], ["H", 0.8333, 0.0, 0.2657], ["H", 0.6667, 0.1667, 0.2657], ["H", 0.8333, 0.5, 0.2657], ["H", 0.0, 0.8333, 0.2657], ["H", 0.0, 0.3333, 0.2657], ["O", 0.5228, 0.1495, 0.6982], ["O", 0.5072, 0.6967, 0.8678], ["O", 0.2258, 0.6566, 0.8006], ["O", 0.3091, 0.672, 0.9643], ["Al", 0.6747, 0.5659, 0.9383], ["O", 0.8659, 0.8833, 0.7028], ["O", 0.1382, 0.0202, 0.9153], ["O", 0.797, 0.0041, 0.7587], ["O", 0.0406, 0.282, 0.7569], ["O", 0.0168, 0.7825, 0.795], ["O", 0.7033, 0.4449, 0.9149], ["Be", 0.1756, 0.0009, 0.7363], ["Al", 0.0737, 0.3655, 0.8866], ["O", 0.4883, 0.8294, 0.916], ["Al", 0.6502, 0.6619, 0.6782], ["O", 0.6522, 0.9833, 0.6965], ["Al", 0.9907, 0.056, 0.9256], ["Be", 0.5257, 0.2479, 0.6729], ["O", 0.0552, 0.5684, 0.7495], ["Al", 0.3328, 0.404, 0.9372], ["O", 0.2763, 0.3129, 0.7661], ["Al", 0.4551, 0.3617, 0.7727], ["Be", 0.8991, 0.4666, 0.7359], ["O", 0.0967, 0.2265, 0.9055], ["Al", 0.1459, 0.552, 0.9367], ["O", 0.7804, 0.4771, 0.7552], ["O", 0.5987, 0.5034, 0.8633], ["O", 0.052, 0.0119, 0.7548], ["O", 0.7127, 0.1936, 0.9156], ["O", 0.7266, 0.1351, 0.8094], ["O", 0.7419, 0.2083, 0.7471], ["O", 0.4944, 0.5176, 0.6558], ["O", 0.341, 0.7919, 0.8562], ["O", 0.1956, 0.0853, 0.8036], ["O", 0.0056, 0.0046, 0.9625], ["O", 0.8104, 0.9892, 0.9096], ["O", 0.4711, 0.3584, 0.8126], ["Al", 0.356, 0.8362, 0.942], ["Al", 0.3562, 0.18, 0.8309], ["Be", 0.4577, 0.5704, 0.7301], ["O", 0.1807, 0.5157, 0.8631], ["Al", 0.4821, 0.8266, 0.6845], ["O", 0.6807, 0.8297, 0.6555], ["O", 0.6255, 0.0196, 0.8612], ["Al", 0.3431, 0.6787, 0.8907], ["O", 0.2194, 0.1769, 0.8545], ["O", 0.6497, 0.6748, 0.9119], ["O", 0.4875, 0.9294, 0.7664], ["O", 0.1603, 0.3598, 0.6564], ["Al", 0.9866, 0.3466, 0.6811], ["Be", 0.6664, 0.1394, 0.9504], ["O", 0.1883, 0.3485, 0.963], ["O", 0.018, 0.6565, 0.8447], ["O", 0.5503, 0.8205, 0.8072], ["O", 0.8098, 0.149, 0.9637], ["Be", 0.1901, 0.007, 0.9483], ["Al", 0.0185, 0.8611, 0.6816], ["Al", 0.1086, 0.1754, 0.7801], ["Al", 0.1822, 0.6516, 0.8406], ["Al", 0.6622, 0.9883, 0.7842], ["Al", 0.3312, 0.9839, 0.6816], ["Al", 0.3145, 0.5011, 0.6783], ["O", 0.2223, 0.7158, 0.9148], ["O", 0.4582, 0.9533, 0.6553], ["O", 0.2022, 0.8665, 0.9616], ["Al", 0.5985, 0.1548, 0.8407], ["O", 0.3751, 0.1618, 0.6561], ["O", 0.5048, 0.0009, 0.9624], ["O", 0.8554, 0.1707, 0.6549], ["O", 0.9654, 0.429, 0.8082], ["O", 0.013, 0.1644, 0.8134], ["Al", 0.8221, 0.3788, 0.9317], ["O", 0.547, 0.5172, 0.7508], ["O", 0.9903, 0.4255, 0.9126], ["O", 0.3332, 0.4243, 0.7117], ["O", 0.4763, 0.1979, 0.8641], ["O", 0.1638, 0.8663, 0.6549], ["Al", 0.8684, 0.9024, 0.7425], ["Al", 0.2291, 0.1768, 0.893], ["Al", 0.8285, 0.0113, 0.6806], ["O", 0.7029, 0.557, 0.7012], ["O", 0.8308, 0.672, 0.6548], ["O", 0.1824, 0.9858, 0.7029], ["Al", 0.3939, 0.7392, 0.7806], ["O", 0.9955, 0.5035, 0.9629], ["Be", 0.5928, 0.6283, 0.8791], ["O", 0.8453, 0.3847, 0.7036], ["O", 0.4445, 0.0808, 0.8146], ["O", 0.3109, 0.1516, 0.9627], ["O", 0.9818, 0.9878, 0.6562], ["Al", 0.9084, 0.243, 0.8236], ["O", 0.7386, 0.3336, 0.8486], ["O", 0.6695, 0.3608, 0.6562], ["O", 0.3492, 0.6018, 0.7531], ["O", 0.3202, 0.8182, 0.7025], ["O", 0.6899, 0.308, 0.9635], ["O", 0.2799, 0.5118, 0.9154], ["Be", 0.6971, 0.5694, 0.7361], ["Be", 0.8848, 0.1791, 0.7435], ["Al", 0.6927, 0.1609, 0.7081], ["O", 0.5208, 0.6867, 0.7017], ["Al", 0.2142, 0.4111, 0.7412], ["O", 0.001, 0.6837, 0.6985], ["Al", 0.5596, 0.3542, 0.8876], ["O", 0.8159, 0.6463, 0.963], ["O", 0.9065, 0.1796, 0.7065], ["Al", 0.4236, 0.0509, 0.775], ["Be", 0.6067, 0.4731, 0.8297], ["O", 0.8016, 0.7248, 0.7534], ["O", 0.6657, 0.8234, 0.9637], ["Be", 0.0817, 0.544, 0.7841], ["O", 0.9175, 0.2335, 0.8644], ["Al", 0.8358, 0.5258, 0.6799], ["Al", 0.5195, 0.8399, 0.8466], ["Be", 0.6794, 0.3043, 0.7579], ["Al", 0.7678, 0.1109, 0.8885], ["O", 0.2502, 0.9586, 0.7602], ["Al", 0.1485, 0.6623, 0.713], ["O", 0.7608, 0.5527, 0.8134], ["O", 0.3545, 0.6662, 0.6567], ["Be", 0.0775, 0.0682, 0.8337], ["O", 0.9865, 0.9119, 0.8436], ["O", 0.5161, 0.2362, 0.7627], ["O", 0.1473, 0.4967, 0.7017], ["O", 0.3938, 0.3239, 0.9081], ["Al", 0.8533, 0.6446, 0.7806], ["O", 0.9671, 0.478, 0.655], ["Al", 0.6497, 0.8332, 0.9256], ["Be", 0.0016, 0.792, 0.832], ["Al", 0.8687, 0.4907, 0.8328], ["Be", 0.1288, 0.9401, 0.784], ["O", 0.5015, 0.4935, 0.9603]]}, "definitions": "The barrier for holes is the channel's valence edge less the insulator's, and that for electrons is the insulator's conduction edge less the channel's. By our own rule, the glass's valence edge passes over one filled level for every 20 anions, which in oxides usually puts it 0.2 to 0.7 eV under the highest, and with nitrogen can put it further. Its conduction edge passes over up to as many empty levels that are spread over fewer than ten atoms.", "run_times": ["r²SCAN and HSE06 on the channel's crystal (8 atoms): 8 s on 16 vCPUs (Intel Xeon).", "melt, quench and vibrations of the glass with PET-MAD, 6 runs (134 atoms): 1,750 to 2,989 s each on 4 vCPUs (AMD EPYC, Intel Xeon).", "r²SCAN relaxation of the glass in the DFT code, 6 runs (134 atoms): 201 to 443 s each on 16 vCPUs (AMD EPYC, Intel Xeon).", "levels of the glass in the DFT code, once with HSE06 and twice with dielectric-dependent PBE0, 6 runs (134 atoms): 182 to 799 s each on 16 vCPUs (AMD EPYC, Intel Xeon).", "melt and quench of the insulator on the channel with PET-MAD, 10 runs (300 atoms): 717 to 1,975 s each on 16 vCPUs (AMD EPYC, Intel Xeon).", "r²SCAN relaxation of the stack in the DFT code, 10 runs (396 atoms): 125 to 589 s each on 16 vCPUs (AMD EPYC, Intel Xeon)."]}